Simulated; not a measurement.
{"formula": "Mg4PtZn3", "space_group": "P4/mmm", "property": "optical response and colour of a metal", "method": {"name": "r²SCAN", "program": "dft", "known_error": "In our tests on 21 metals, its reflectance near 633 nm missed the measured one by 4 percentage points in the median, but by 19 to 28 in copper, TiN and AuAl₂, and in an earlier test by 38 in VN."}, "notes": ["The spectrum is that of independent particles, without local fields or spin–orbit coupling. The free electrons' damping isn't calculated, but taken as 0.1 eV. The transitions between bands are smeared by 0.1 eV, and their lifetimes, which would smooth peaks and dips, are left out.", "A reflectance is a flat surface's at normal incidence, and the colour is that of its mirror reflection in daylight. They and ε are means over polarisations. The film is free-standing and has that mean ε, and the sunlight is AM1.5G. The sphere is far smaller than the wavelength, and a value for a range is a mean over photon energy.", "The lowest plasmon is taken as the first energy at which ε₁ rises through zero with an ε₂ under 2, or under 5 if that zero is sharp. The strongest peak of energy loss can lie far higher. Over 8 eV ε₁ often grazes zero, so the plasmon can be many eV wide, and another zero could have counted. Its energy hasn't been tested against measurement."], "values": {"unscreened_plasma_energy_of_free_electrons_eV": 7.37, "least_unscreened_plasma_energy_over_polarisations_eV": 6.82, "polarisation_of_plasmon_and_onset": "across c", "lowest_plasmon_eV": 12.56, "interband_onset_eV": null, "reflectance_percent": {"450 nm": 80, "550 nm": 82, "633 nm": 85, "650 nm": 84}, "permittivity_at_633_nm": {"ε1": -28, "ε2": 15}, "interband_ε2": {"0.5 eV": 95, "0.75 eV": 110, "1 eV": 76, "1.25 eV": 32, "1.5 eV": 23, "2 eV": 13, "3 eV": 6.1, "5 eV": 2.3}, "plasmonic_quality_−ε1/ε2_at_633_nm": 1.8, "colour_CIELAB": {"L*": 93, "a*": 1, "b*": 2, "C*": 2}, "sunlight_absorbed_by_an_opaque_piece_percent": 15, "daylight_through_a_10_nm_film_percent": 22, "width_of_hyperbolic_range_eV": 0.0, "absorption_of_a_small_sphere_in_water_um2_per_um3": {"400 to 700 nm": 9.7, "700 to 1350 nm": 1.5}, "mean_interband_ε2_from_800_to_2500_nm": 68}, "structure": {"cell": {"a": 3.233, "c": 12.891}, "sites": [["Mg", "2g", 0, 0, 0.1142], ["Mg", "2g", 0, 0, 0.3705], ["Pt", "1c", 0.5, 0.5, 0], ["Zn", "1d", 0.5, 0.5, 0.5], ["Zn", "2h", 0.5, 0.5, 0.2404]], "relaxed_in": "r²SCAN", "starting_structure": "a guess, made by putting other elements into a known structure and scaling its cell"}, "ground_state": {"method": "r²SCAN", "program": "dft", "energy_above_hull_meV_per_atom": 100, "magnetic_order": "none"}, "notes_on_the_results": {"notes": ["The free electrons' plasma energy is 7.37 eV (7.6 across c and 6.8 along c). The plasmon is given for light polarised across c, where the crystal conducts best. With the transitions between bands, the lowest plasmon lies at 12.56 eV, where that polarisation's ε₁ rises through zero and ε₂, with the free electrons' part, is 0.81.", "For light polarised across c, the ε₂ of the transitions between bands is already over 1 at 0.3 eV, the lowest energy that is looked at, so no onset is given. A clear window, in which it stays under 1 just above the plasmon, is looked for only where the plasmon lies under 5 eV.", "At 633 nm, depending on the polarisation, it reflects 86% across c and 82% along c, a contrast of 4 points.", "The absorption of a small sphere of it in water has no strong, clear peak between 0.5 and 5 eV, but rises to 169 μm² per μm³ by 5 eV. The sphere's plasmon needs ε₁ near −3.5 and a small ε₂."]}, "run_times": {"this_property": ["r²SCAN single point with independent-particle optics (8 atoms, 484 k-points, 242-point k-mesh for the optics, 95 bands, k·p interpolation between the k-points): 73 s on 4 vCPUs (AMD EPYC)."]}}